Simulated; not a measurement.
{"what": "The least recoil energy that knocks Ru off a surface, as in sputtering and in the ion step of plasma atomic layer etching", "surface": "bare Ru(10-10), then modified (added O: 12 in the cell, or 13.1 per nm²)", "kick": "It's given to the Ru atom, along the outward normal.", "series": "Other records change the material, its ending, the modifier, its coverage, the kicked atoms or the angle.", "method": "Born–Oppenheimer molecular dynamics in plane-wave PAW DFT, with r²SCAN in VASP, a cutoff of 400 eV and no dipole correction. It has a shifted 2×2 mesh, Gaussian smearing of 0.2 eV, whose free energy it follows, and the PAW files O and Ru.", "search": "The kicked atoms are given one common velocity, and the rest start still, at 0 K. Velocity Verlet moves them on VASP's forces, with no thermostat and a time step that keeps each move under about 0.1 Å. As bonds stretch, the electrons are solved again from spin-polarised starts, and a lower state is taken. A trial near the threshold then goes back to about where that state became the lower. The energy that it still gains is added to the outward motion of the kicked atoms and their ligands. A trial ends once the leading atom has turned back, or has come clear, with whatever it carries, by 2.5 Å more than the covalent radii's sum and at least 4 Å, or by 0.8 Å less once it's over the whole slab and pulled by under 0.2 eV/Å. One that does neither in 1.6 ps or 700 steps, or that nears the slab's next image, counts as not leaving. One that is clear counts as leaving if it has energy to spare. That is its kinetic energy along the normal, less the binding that remains and the numerical drift of the total energy, of which a hot molecule, or one with atoms that weren't kicked, is charged only its rise's share. The binding comes from the slab and the fragment calculated apart, each neutral and as it stands. Kicks are tried until one that takes it off and one that doesn't lie within 6%. That assumes that a stronger kick never does less, which can fail where the atom runs into others or can take them with it. Where that seemed likely, a weaker kick was tried too.", "limits": "This is one site and one direction, and counts only the first flight. What leaves is taken to be neutral, and the electrons stay in their lowest state that was found. Their total spin is free to change, which a real flight may be too quick for, and would then cost more. There are no vibrations, which would spread the threshold, and no spin–orbit coupling, which would lower it for a heavy open-shell atom. It isn't the ion energy at which sputtering begins, since an ion passes on only part of its energy, and that has to be turned outwards.", "check_against_measurements": "Three thresholds in r²SCAN were checked against electron-beam damage. A threshold's largest part is the energy to free an atom, which was checked by 24 elements' cohesive energies, without zero-point or spin–orbit terms. In r²SCAN those are a mean of 0.36 eV (6%) off, and the differences between elements 0.51 eV (25%), of which 94% have the right sign. The three thresholds meet the marks that were set beforehand, but those differences miss theirs, of 20%, so a comparison between elemental solids is rough. Ru's own cohesive energy is 6.36 eV, 5.7% under the measured one (Kittel, 2005). Its bonds to other elements weren't checked.", "slab": "Ru₆₄O₁₂, over 92 Å². The slab was cut from the bulk crystal, with 8 atomic layers. The lowest 2 are held at the bulk's places. The modified layer is the lowest, in r²SCAN+rVV10 in our DFT code, of those that learned potentials proposed after 17,906 trial structures. A plasma leaves a layer that is less ordered, and often thicker. Its lattice is r²SCAN+rVV10's, from our DFT code. Its free atoms were relaxed in r²SCAN in VASP, to a largest force of 0.04 eV/Å.", "threshold_in_r²SCAN": {"eV": 10.3, "between_eV": [9.915, 10.46], "found": "where the spare energy vanishes, by interpolation", "the_Ru_leaves_just_above_it_as": "Ru", "ratio_to_the_frozen_removal_energy": 1.15}, "the_kicked_atoms": {"about": "In r²SCAN, before the kick. Bonds are judged by distance, up to 1.25 times the covalent radii's sum, but none is counted between a compound's cations, and only one for an H on a non-metal. Bader's charges scatter by about 0.1 e between like atoms.", "kicked_mass_Da": 101.1, "depth_of_the_Ru_under_the_highest_atom_Å": 1.59, "bonds_to_the_rest_Å": {"Ru–Ru": [2.64, 2.65, 2.68, 2.69, 2.69, 2.71, 2.71, 2.72], "Ru–O": [1.98, 1.98, 1.99]}, "in_the_way": "Going straight, a kicked Ru would pass 1.74 Å from O 45. They're 1.98 Å apart at rest, and their covalent radii sum to 2.12. So it probably has to squeeze past, and the threshold may not be a measure of its bonds alone.", "Bader_charges_e": {"the_kicked_Ru": 0.77, "mean_of_the_atoms_that_hold_it": {"O": -0.74, "Ru": 0.36}}}, "frozen_removal_energy": {"about": "The energy to take the kicked atoms far away with every atom frozen, theirs and the slab's, as single points on the r²SCAN structure. The slab and the free atoms are each neutral, and each the lowest that a few starting spins led to. The other methods start from r²SCAN's electronic states, and only rVV10 has long-range dispersion. Nothing relaxes, so it's more than a desorption energy.", "eV": {"r²SCAN": 9.01, "r²SCAN+rVV10": 9.44, "PBEsol": 10.57, "RPBE": 7.91}, "the_methods": "agree that it costs energy", "spread_eV": 2.67, "spread_%_of_r²SCAN's": 29.6, "moments_in_r²SCAN_μB": {"free Ru": 4, "the slab that is left": 0.0}}, "trials_in_r²SCAN": [{"kick_eV": 9.915, "outcome": "Ru comes clear, but would fall back", "after_fs": 234, "steps_calculated": 94, "highest_rise_Å": 4.51, "kinetic_energy_along_the_normal_eV": 0.22, "binding_that_remains_eV": 0.48, "spare_eV": -0.35, "gained_by_changes_of_spin_state_eV": 0.06, "drift_of_the_total_energy_%_of_the_kick": 0.8}, {"kick_eV": 10.46, "outcome": "Ru leaves", "after_fs": 226, "steps_calculated": 81, "highest_rise_Å": 4.86, "kinetic_energy_along_the_normal_eV": 0.53, "binding_that_remains_eV": 0.44, "spare_eV": 0.11, "gained_by_changes_of_spin_state_eV": 0.01, "drift_of_the_total_energy_%_of_the_kick": -0.2}, {"kick_eV": 11.04, "outcome": "Ru leaves", "after_fs": 175, "steps_calculated": 67, "highest_rise_Å": 4.64, "kinetic_energy_along_the_normal_eV": 1.19, "binding_that_remains_eV": 0.53, "spare_eV": 0.66, "gained_by_changes_of_spin_state_eV": 0.02, "drift_of_the_total_energy_%_of_the_kick": 0.0}, {"kick_eV": 12.91, "outcome": "Ru leaves", "after_fs": 155, "steps_calculated": 61, "highest_rise_Å": 5.11, "kinetic_energy_along_the_normal_eV": 3.08, "binding_that_remains_eV": 0.48, "spare_eV": 2.61, "gained_by_changes_of_spin_state_eV": 0.02, "drift_of_the_total_energy_%_of_the_kick": -0.1}], "the_slowest_flight_that_left": {"about": "In r²SCAN, after the kick of 10.46 eV. The rise, the kinetic energy and the pull are along the normal, for the centre of mass of the kicked atoms with any ligands that hung on them, less any that have broken away. Their moment is that within the PAW spheres, which hold only part of it.", "columns": ["fs", "rise_Å", "kinetic_energy_eV", "the_cell's_potential_energy_eV", "pull_back_eV_per_Å", "moment_μB"], "rows": [[13.38, 0.58, 8.93, 1.25, 3.79, 0.0], [24.66, 1.03, 7.58, 2.27, 2.27, 1.52], [39.32, 1.56, 6.52, 3.77, 1.92, 2.83], [52.45, 2.01, 5.54, 3.92, 2.66, 2.94], [69.91, 2.53, 3.97, 4.73, 3.31, 3.01], [90.91, 3.05, 2.43, 7.26, 2.54, 2.85], [114.91, 3.5, 1.48, 7.5, 1.68, 2.87], [150.91, 4.02, 0.85, 8.8, 0.76, 2.99], [192.9, 4.51, 0.63, 8.37, 0.23, 3.56]], "hardest_pull_eV_per_Å": 3.79, "at_a_rise_of_Å": 0.58, "as_Ru_comes_clear": {"angle_from_the_normal_deg": 28, "kinetic_energy_of_its_sideways_motion_eV": 0.15, "kinetic_energy_of_the_slab_eV": 1.16, "largest_move_of_an_atom_of_the_slab_Å": 0.63}}, "least_energy_of_a_particle_that_could_give_the_kick": {"about": "By the kinematics of one elastic head-on collision, from the r²SCAN threshold. They hold only for one direct hit from behind the atom, as by an electron that has crossed a thin foil, and aren't thresholds for a plasma's ions.", "an_ion_eV": {"He": 70.4, "Ne": 18.6, "Ar": 12.7, "Kr": 10.4, "Xe": 10.5}, "an_electron_keV": 353.0}, "tests_of_the_method": {"The frozen removal energy in r²SCAN on a shifted 3×4 mesh": {"eV": 8.97, "difference_eV": -0.04, "difference_%": -0.5}}, "structure": {"about": "In Å, with atoms counted from 0.", "cell": [[10.788, 0.0, 0.0], [0.0, 8.504, 0.0], [0.0, 0.0, 23.3]], "symbols": ["Ru", "Ru", "Ru", "Ru", "Ru", "Ru", "Ru", "Ru", "Ru", "Ru", "Ru", "Ru", "Ru", "Ru", "Ru", "Ru", "Ru", "Ru", "Ru", "Ru", "Ru", "Ru", "Ru", "Ru", "Ru", "Ru", "Ru", "Ru", "O", "O", "O", "Ru", "Ru", "Ru", "Ru", "Ru", "Ru", "Ru", "Ru", "Ru", "Ru", "Ru", "Ru", "O", "O", "O", "Ru", "Ru", "Ru", "Ru", "Ru", "Ru", "Ru", "Ru", "Ru", "Ru", "Ru", "Ru", "Ru", "Ru", "Ru", "Ru", "Ru", "Ru", "Ru", "Ru", "Ru", "Ru", "Ru", "Ru", "O", "O", "O", "O", "O", "O"], "positions": [[2.697, 1.063, 2.0], [2.697, 5.315, 2.0], [5.394, 1.063, 2.0], [5.394, 5.315, 2.0], [8.091, 1.063, 2.0], [8.091, 5.315, 2.0], [0.0, 1.063, 2.0], [0.0, 5.315, 2.0], [4.045, 3.189, 2.779], [4.045, 7.441, 2.779], [6.742, 3.189, 2.779], [6.742, 7.441, 2.779], [9.44, 3.189, 2.779], [9.44, 7.441, 2.779], [1.348, 3.189, 2.779], [1.348, 7.441, 2.779], [4.048, 1.067, 4.288], [4.046, 5.306, 4.264], [5.395, 3.192, 5.078], [5.394, 7.436, 5.069], [5.394, 1.075, 6.633], [5.393, 5.313, 6.667], [6.743, 3.163, 7.435], [6.743, 7.455, 7.373], [6.742, 1.137, 9.076], [6.742, 5.283, 8.911], [8.106, 3.325, 9.952], [8.085, 7.412, 9.726], [8.091, 0.73, 10.521], [6.739, 3.466, 11.286], [6.74, 6.299, 10.661], [6.741, 1.067, 4.289], [6.742, 5.306, 4.265], [8.091, 3.191, 5.075], [8.091, 7.439, 5.069], [8.093, 1.074, 6.629], [8.092, 5.314, 6.663], [9.44, 3.165, 7.445], [9.44, 7.459, 7.372], [9.44, 1.135, 9.077], [9.438, 5.29, 8.917], [10.77, 3.324, 9.952], [10.791, 7.412, 9.722], [10.789, 0.727, 10.522], [9.437, 3.47, 11.318], [9.44, 6.313, 10.664], [9.442, 1.067, 4.288], [9.439, 5.306, 4.263], [10.789, 3.192, 5.078], [10.788, 7.436, 5.069], [10.788, 1.075, 6.633], [10.787, 5.313, 6.667], [12.138, 3.163, 7.435], [12.137, 7.455, 7.372], [12.136, 1.137, 9.077], [12.136, 5.283, 8.911], [13.499, 3.325, 9.952], [13.479, 7.412, 9.726], [1.347, 1.067, 4.289], [1.348, 5.306, 4.264], [2.697, 3.191, 5.075], [2.697, 7.439, 5.069], [2.699, 1.073, 6.63], [2.698, 5.314, 6.663], [4.045, 3.165, 7.445], [4.046, 7.459, 7.371], [4.046, 1.135, 9.077], [4.044, 5.29, 8.917], [5.376, 3.324, 9.952], [5.397, 7.412, 9.722], [5.395, 0.727, 10.522], [4.043, 3.47, 11.317], [4.046, 6.313, 10.664], [12.134, 3.466, 11.285], [13.485, 0.729, 10.521], [12.134, 6.299, 10.661]], "held_atoms": [0, 1, 2, 3, 4, 5, 6, 7, 8, 9, 10, 11, 12, 13, 14, 15], "kicked_atoms": [27], "direction_of_the_kick": [0, 0, 1], "moves_of_over_0.2_Å_by_the_end_of_the_trial_at_10.46_eV": {"Ru 27": [-0.03, -0.73, 4.86], "O 28": [0.0, -0.4, -0.48], "O 30": [0.26, 0.18, -0.27], "O 45": [-0.26, 0.18, -0.28]}}, "run_times": ["r²SCAN relaxation in VASP (76 atoms): 1,526 s on 32 vCPUs (AMD EPYC).", "single point in VASP (r²SCAN), 8 runs (75 to 76 atoms): 516 to 2,178 s each on 32 vCPUs (AMD EPYC, Intel Xeon).", "single points of a free atom or molecule in VASP, in several spin states (r²SCAN) (1 atoms): 631 s on 16 vCPUs (AMD EPYC).", "a leg of a r²SCAN trajectory in VASP, 23 runs (76 atoms): 3,115 to 11,906 s each on 32 vCPUs (AMD EPYC, Intel Xeon).", "single points in VASP (r²SCAN, r²SCAN+rVV10, PBEsol, RPBE), 2 runs (75 to 76 atoms): 535 to 688 s each on 32 vCPUs (AMD EPYC).", "single points of a free atom or molecule in VASP, in several spin states (r²SCAN, r²SCAN+rVV10, PBEsol, RPBE) (1 atoms): 620 s on 16 vCPUs (AMD EPYC).", "r²SCAN single point in VASP, with Bader's charges by critic2 (76 atoms): 550 s on 32 vCPUs (Intel Xeon)."]}